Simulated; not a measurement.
{"formula": "Cu2IrO5", "space_group": "C2/c", "property": "dielectric response", "method": {"name": "PBEsol+U (U = 7 eV on Cu) perturbation theory, at 0 K", "program": "dft", "known_error": "In our tests of PBEsol on magnetic insulators, nearly all with a U, the electronic permittivity was typically 17% above the measured one (17 crystals, whose mean errors ran from 5 to 40%), and the static one typically 15% off, mostly too high, and at worst by about 43% (19, many measured at room temperature), but no tested crystal had a moment on a 4d or 5d metal."}, "notes": ["HSE06, or a U, can also open a gap in a crystal that is really a metal, and an insulator's response then doesn't apply to it.", "The remaining notes are on the crystal's structure and ground state.", "r²SCAN binds monovalent Cu in oxides too weakly against divalent Cu and the metal, by about 0.1 eV for each Cu atom in our test against measurement. So it makes Cu₂O unstable against CuO and Cu, though the real one is stable.", "Without a U, r²SCAN can turn an insulating oxide or halide with moments into a metal.", "r²SCAN can give a metal moments that are too large, or that the real one lacks, and can choose the wrong order."], "caution": "Some of these results are doubtful; see the notes after them.", "values": {"static_permittivity": null, "electronic_permittivity": null, "ionic_permittivity": null, "refractive_index": null, "principal_refractive_indices": null, "birefringence": null, "reflectance_below_the_gap": null, "electronic_polarisability_Å3_per_formula_unit": null, "static_permittivity_tensor": null, "electronic_permittivity_tensor": null, "born_charges_e": null, "infrared_active_frequencies_cm-1": null, "permittivity_that_each_adds": null, "other_optical_frequencies_cm-1": null, "highest_polar_longitudinal_frequency_cm-1": null}, "structure": {"cell": {"a": 9.669, "b": 5.281, "c": 6.977, "beta": 111.84}, "sites": [["Cu", "8f", 0.1281, 0.4767, 0.2183], ["Ir", "4a", 0, 0, 0], ["O", "4e", 0, 0.8306, 0.25], ["O", "8f", 0.0781, 0.3366, 0.4507], ["O", "8f", 0.1899, 0.1389, 0.1454]], "relaxed_in": "r²SCAN", "starting_structure": "a calculated one from the Alexandria database"}, "ground_state": {"method": "r²SCAN", "program": "dft", "energy_above_hull_meV_per_atom": 70, "magnetic_order": "antiferromagnetic"}, "notes_on_the_results": {"notes": ["No permittivity is given. In r²SCAN the gap is under 0.3 eV, so the crystal was relaxed again in PBEsol+U, with a U of 7 eV on Cu. These results are for that crystal, and the structure that is given is the one from which it began. The new cell is 3.5% larger. In PBEsol+U the crystal has no gap, so it screens a steady field completely.", "The crystal has no gap in r²SCAN, and a separate run found one of 0.46 eV in HSE06. That gap is without spin–orbit coupling, which could narrow or close it.", "The remaining notes are on the crystal's structure and ground state.", "In its magnetic order, a distortion strains the crystal by up to 1.0% and shifts atoms by up to 0.05 Å, which is averaged out in the structure that is given."]}, "run_times": {"this_property": ["PBEsol+U single point, 3 runs (32 atoms, spin-polarised): from 11 s (36 k-points) to 62 s (294 k-points) on 16 vCPUs (AMD EPYC), summing to 89 s.", "PBEsol+U search for the lowest filling of the orbitals (32 atoms, 8 k-points, spin-polarised, light settings): 1.8 min on 4 vCPUs (AMD EPYC).", "PBEsol+U relaxation (32 atoms, 120 k-points, spin-polarised, 9 steps): 83 s on 16 vCPUs (AMD EPYC).", "PBEsol+U single point with band energies, 2 runs (32 atoms, 294 k-points, spin-polarised): 91 s (bands at 52 k-points) and 2.3 min (bands at 361 k-points) on 16 vCPUs (AMD EPYC).", "Together these used 1.9 vCPU-hours."]}}